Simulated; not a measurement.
{"formula": "Sc12NiIn3", "space_group": "P4/mmm", "property": "orbital make-up of the electronic states", "method": {"name": "r²SCAN, with Löwdin's projections of the states", "program": "our DFT code", "known_error": "In our tests on 61 crystals, our DFT code and VASP agreed within 0.05 eV on a centre and 1 point on a share nine times in ten, but another choice of orbitals often changes a share by 10 to 60% of itself, and typically moves a centre by 0.1 eV, or by 0.3 for an early metal's d and 0.7 for a metal's p."}, "notes": ["Our DFT code projects the states on free atoms' orbitals, made orthogonal by Löwdin's method, and our own script averages over energy, so counts and shares are approximate.", "A shell's centre is the mean energy of the middle 80% of its filled states, over all its element's atoms, and its marks are the means around their 10% and 90% points. Its count includes its share of the bonds, so a formally empty shell has one too.", "Energies are from the Fermi level, and states are counted down to −12 eV, or −17 for Sc 3d, In 5s and In 5p. A shell may have gaps between its marks, so its centre is a mean and needn't be a level. Weight in a distant band can pull a mark far out, and the centre too.", "Densities of states are of both spins, and are converged to about 5%, except beside narrow peaks and in dips. Those at the Fermi level are averaged over about 0.1 eV, so beside a steep edge they take in its tail.", "The rest of the states lies in shells that aren't named, such as most elements' outer s, or in no orbital, as between the atoms. Most metals' empty p shells aren't projected on, so their neighbours' counts and shares take in part of that weight.", "The d shell of Sc is wide enough to take in part of the neighbours' states, so its weight in the filled states and at the Fermi level can be too high.", "These states are calculated without spin–orbit coupling, which would split In 5p.", "The remaining notes are on the crystal's structure and ground state.", "r²SCAN can give a metal moments that are too large, or that the real one lacks, and can choose the wrong order."], "caution": "The crystal's structure or ground state is in some doubt; see the notes after the results.", "values": {"filled_shells": {"Sc 3d": {"electrons_per_atom": 1.9, "centre_eV": -1.11, "lower_mark_eV": -3.0, "upper_mark_eV": -0.2}, "Ni 3d": {"electrons_per_atom": 8.8, "centre_eV": -1.77, "lower_mark_eV": -2.2, "upper_mark_eV": -1.1}, "In 5s": {"electrons_per_atom": 1.3, "centre_eV": -5.83, "lower_mark_eV": -6.8, "upper_mark_eV": -3.5}, "In 5p": {"electrons_per_atom": 2.9, "centre_eV": -1.87, "lower_mark_eV": -3.6, "upper_mark_eV": -0.7}}, "states_at_the_fermi_level_per_eV_per_atom": 0.82, "mean_states_per_eV_per_atom_in_ranges_from_the_fermi_level": {"−1.5 to 0 eV": 1.0, "−0.3 to 0 eV": 1.09, "0 to 0.3 eV": 0.76, "0 to 1.5 eV": 1.22}, "shares_at_the_fermi_level_percent": {"Sc 3d": 81, "In 5p": 5, "Ni 3d": 4, "the rest": 9}, "states_at_the_fermi_level_per_eV_per_atom_of_its_element": {"Sc 3d": 0.89, "Ni 3d": 0.54, "In 5s": 0.006, "In 5p": 0.24}}, "structure": {"cell": {"a": 4.518, "c": 17.436}, "sites": [["Sc", "1a", 0, 0, 0], ["Sc", "1b", 0, 0, 0.5], ["Sc", "2g", 0, 0, 0.2396], ["Sc", "4i", 0, 0.5, 0.1084], ["Sc", "4i", 0, 0.5, 0.3701], ["Ni", "1c", 0.5, 0.5, 0], ["In", "1d", 0.5, 0.5, 0.5], ["In", "2h", 0.5, 0.5, 0.2404]], "relaxed_in": "r²SCAN", "starting_structure": "a calculated one from the Alexandria database"}, "ground_state": {"method": "r²SCAN", "program": "our DFT code", "energy_above_hull_meV_per_atom": 85, "magnetic_order": "ferromagnetic", "kind_of_order_is_decided_in_this_method": false}, "notes_on_the_results": {"notes": ["Within 1.5 eV of the Fermi level the density of states, per eV and atom and averaged over about 0.1 eV, is highest (1.71) at +0.90 eV. Within 1.5 eV of the Fermi level it is lowest (0.71) at +0.15 eV.", "The remaining notes are on the crystal's structure and ground state.", "The magnetic order is undecided, since the lowest states are too close to rank with confidence."]}, "run_times": {"this_property": ["Our DFT code, r²SCAN single point with density of states (16 atoms, 192 k-points, 900-point k-mesh for the density of states, spin-polarised): 3.0 min on 16 vCPUs (Intel Xeon)."]}}